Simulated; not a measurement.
{"formula": "Sc5O2", "space_group": "C2/c", "property": "magnetic moments under pressure", "method": {"name": "r²SCAN, from cells of slightly less and more volume with the shape and atoms relaxed, at 0 K", "program": "dft", "known_error": "In our tests of r²SCAN on three strongly magnetic metals, the net moment's fall with pressure was within 12% of the measured one in two of them, but three times too small in YFe₂, and in 29 crystals whose d ln m/d ln V was 1 or more, another meta-GGA found no magnetic order in half, and typically differed by a factor of two in the rest."}, "notes": ["The remaining notes are on the crystal's structure and ground state.", "r²SCAN can give a metal moments that are too large, or that the real one lacks, and can choose the wrong order."], "caution": "The crystal's structure or ground state is in some doubt; see the notes after the results.", "values": {"log_moment_slope_with_log_volume": 0.38, "hydrostatic_bulk_modulus_GPa": 102}, "structure": {"cell": {"a": 14.182, "b": 5.508, "c": 6.204, "beta": 105.04}, "sites": [["Sc", "4e", 0, 0.0914, 0.25], ["Sc", "8f", 0.1009, 0.4248, 0.9703], ["Sc", "8f", 0.2021, 0.0725, 0.6399], ["O", "8f", 0.1529, 0.2435, 0.3087]], "relaxed_in": "r²SCAN", "starting_structure": "a calculated one from the Alexandria database"}, "ground_state": {"method": "r²SCAN", "program": "dft", "energy_above_hull_meV_per_atom": 47, "magnetic_order": "antiferromagnetic"}, "notes_on_the_results": {"notes": ["With 2% less and more volume (steps of 0.02 in ln V), and the shape and atoms relaxed, in the same magnetic order, the pressure changes by +2.12 and −1.96 GPa, which is a bulk modulus of 102 GPa. Each 1% of volume changes a by 0.34%, b by 0.33% and c by 0.33%, and the angles too.", "The integral of the spin density's size, which is 0.42 μB per atom, changes by −0.76% when squeezed and by +0.75% when stretched, so d ln m/d ln V is 0.38.", "The remaining notes are on the crystal's structure and ground state.", "Against the structure on which the magnetic orders were first compared, the lowest one's relaxation strains the crystal by up to 1.4% and shifts atoms by up to 0.07 Å.", "The ground state's bands, in r²SCAN, touch or overlap only slightly, and that functional can close a real gap."]}, "run_times": {"this_property": ["r²SCAN relaxation in a fixed cell, 7 runs (14 atoms, 420 k-points, spin-polarised): from 84 s (1 step) to 3.4 min (4 steps) on 16 vCPUs (AMD EPYC), summing to 18 min."]}}